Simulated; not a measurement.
{"formula": "BaCuSn2", "space_group": "Cmcm", "property": "orbital make-up of the electronic states", "method": {"name": "r²SCAN, with Löwdin's projections of the states", "program": "our DFT code", "known_error": "In our tests on 61 crystals, our DFT code and VASP agreed within 0.05 eV on a centre and 1 point on a share nine times in ten, but another choice of orbitals often changes a share by 10 to 60% of itself, and typically moves a centre by 0.1 eV, or by 0.3 for an early metal's d and 0.7 for a metal's p."}, "notes": ["Our DFT code projects the states on free atoms' orbitals, made orthogonal by Löwdin's method, and our own script averages over energy, so counts and shares are approximate.", "A shell's centre is the mean energy of the middle 80% of its filled states, over all its element's atoms, and its marks are the means around their 10% and 90% points. Its count includes its share of the bonds, so a formally empty shell has one too.", "Energies are from the Fermi level, and states are counted down to −12 eV, or −17 for Ba 5p, Sn 5s and Sn 5p. A shell may have gaps between its marks, so its centre is a mean and needn't be a level. Weight in a distant band can pull a mark far out, and the centre too.", "Densities of states are of both spins, and are converged to about 5%, except beside narrow peaks and in dips. Those at the Fermi level are averaged over about 0.1 eV, so beside a steep edge they take in its tail.", "The rest of the states lies in shells that aren't named, such as most elements' outer s, or in no orbital, as between the atoms. Most metals' empty p shells aren't projected on, so their neighbours' counts and shares take in part of that weight.", "The empty d shell of Ba is projected on for the shares, and not for the counts.", "The d shell of Ba is wide enough to take in part of the neighbours' states, so its weight at the Fermi level can be too high.", "These states are calculated without spin–orbit coupling, which would split Ba 5p and Sn 5p."], "structure": {"cell": {"a": 4.833, "b": 19.423, "c": 4.673}, "sites": [["Ba", "4c", 0, 0.109, 0.25], ["Cu", "4c", 0, 0.3204, 0.25], ["Sn", "4c", 0, 0.4568, 0.25], ["Sn", "4c", 0, 0.7491, 0.25]], "relaxed_in": "r²SCAN", "starting_structure": "a calculated one from the Materials Project"}, "values": {"filled_shells": {"Ba 5p": {"electrons_per_atom": 6.0, "centre_eV": -13.55, "lower_mark_eV": -13.7, "upper_mark_eV": -13.0}, "Cu 3d": {"electrons_per_atom": 9.8, "centre_eV": -3.06, "lower_mark_eV": -3.6, "upper_mark_eV": -2.3}, "Sn 5s": {"electrons_per_atom": 1.6, "centre_eV": -7.17, "lower_mark_eV": -9.1, "upper_mark_eV": -2.9}, "Sn 5p": {"electrons_per_atom": 3.2, "centre_eV": -2.28, "lower_mark_eV": -6.3, "upper_mark_eV": -0.5}}, "states_at_the_fermi_level_per_eV_per_atom": 0.44, "mean_states_per_eV_per_atom_in_ranges_from_the_fermi_level": {"−1.5 to 0 eV": 0.58, "−0.3 to 0 eV": 0.42, "0 to 0.3 eV": 0.41, "0 to 1.5 eV": 0.31}, "shares_at_the_fermi_level_percent": {"Sn 5p": 55, "Ba 5d": 26, "Cu 3d": 8, "Sn 5s": 5, "the rest": 5}, "states_at_the_fermi_level_per_eV_per_atom_of_its_element": {"Ba 5d": 0.46, "Cu 3d": 0.15, "Sn 5s": 0.047, "Sn 5p": 0.48}}, "ground_state": {"method": "r²SCAN", "program": "our DFT code", "energy_above_hull_meV_per_atom": 25, "magnetic_order": "none"}, "notes_on_the_results": {"notes": ["Within 1.5 eV of the Fermi level the density of states, per eV and atom and averaged over about 0.1 eV, is highest (0.77) at −0.85 eV. Within 1.5 eV of the Fermi level it is lowest (0.19) at +0.65 eV."]}, "run_times": {"this_property": ["Our DFT code, r²SCAN single point with density of states, 2 runs (8 atoms, 8×8×8 k-mesh, 14×14×14 k-mesh for the density of states): 34 to 35 s each on 16 vCPUs (AMD EPYC).", "Of these, the runs added for the analysis of the shells (methods run: r²SCAN) used 9.3 vCPU-minutes.", "Of these, the runs added for the analysis of the Fermi level (methods run: r²SCAN) used 9.1 vCPU-minutes.", "A calculation may also rest on runs that weren't added for it."]}}